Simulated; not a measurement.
{"formula": "SrNF", "space_group": "C2/m", "property": "magnetic ground state among collinear orders", "method": {"name": "r²SCAN", "program": "dft", "known_error": "On insulators without a U in our tests, it told rightly whether a magnet has a net moment or is an antiferromagnet in 124 of 135, missed measured ordered moments by 0.4 μB on average, and gave an order to 9 of 22 that really have none. Its competing phases and elements may have used any of our builds. Put on one zero, their energies agreed within 0.13 meV per atom in nine of ten, but about one magnetic run in fifty ended in another state."}, "notes": ["The moments are spins alone, and a site's is that within a sphere whose radius is about 0.4 of its atom's shortest bond."], "caution": "Some of these results are doubtful; see the notes after them.", "values": {"magnetic_order": "antiferromagnetic", "kind_of_order_is_decided_in_this_method": true, "net_moment_μB_per_formula_unit": 0.0, "site_moments_μB": {"N": [0.28, -0.28]}, "list_of_orders": [{"order": "the ground state's order (spins opposed in all of the N–N pairs at 3.23 Å and all at 6.13 Å)", "energy_meV_per_magnetic_atom": -104}, {"order": "spins opposed in all of the N–N pairs at 3.23 Å and none at 6.13 Å", "energy_meV_per_magnetic_atom": -103}, {"order": "spins opposed in half of the N–N pairs at 3.23 Å and all at 6.13 Å (0.2 μB on N)", "energy_meV_per_magnetic_atom": -43}, {"order": "spins opposed in half of the N–N pairs at 3.23 Å and none at 6.13 Å (0.2 μB on N)", "energy_meV_per_magnetic_atom": -37}, {"order": "no moments", "energy_meV_per_magnetic_atom": 0}]}, "structure": {"cell": {"a": 7.047, "b": 3.99, "c": 6.81, "beta": 95.92}, "sites": [["Sr", "4i", 0.1463, 0, 0.2476], ["N", "4i", 0.4333, 0, 0.0546], ["F", "4i", 0.179, 0, 0.618]], "relaxed_in": "r²SCAN", "starting_structure": "a calculated one from the Alexandria database"}, "ground_state": {"method": "r²SCAN", "program": "dft", "energy_above_hull_meV_per_atom": 30}, "notes_on_the_results": {"notes": ["By their coarse meshes of k-points, the list's energies can be several meV off.", "Spins are parallel out to 1.26 Å, and opposed in all of the N–N pairs at 3.29 Å and in none at 3.99 Å.", "This is the lowest state found from seven collinear starts. The list's distances and energies, per N, are from rougher runs with fewer k-points, on the structure relaxed from parallel spins. With the two compared states relaxed and with the full k-points, this state lies 112 meV per N below the state without moments. In the list, the states at −43, −37 and 0 are metals.", "Where a spin is spread over several atoms, as here, the gap in r²SCAN was typically about half of HSE06's in our tests."]}}